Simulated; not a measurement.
{"compound": "Sn(tBu)2(OAc)2", "formula": "C12H24O4Sn", "g_per_mol": 351.0, "ligands_with_charges_guessed_from_their_bond_lengths": {"tBu": "C[C-](C)C, bound by 1 C", "OAc": "CC(=O)[O-], bound by 1 O"}, "crystal": "The start is a measured structure (at 100 K, Reichelt and Reuter, 2013, doi:10.1107/S1600536813009185; COD 2237748). As it's used here, it's in P2_1/c and is made of molecules, with 4 C12H24O4Sn in a primitive cell.", "method": "Plane-wave PAW DFT in VASP 6.6.1, at 520 eV, without spin–orbit coupling. rev-vdW-DF2 relaxed the crystal, with its cell and in its starting symmetry unless a mode at Γ proved clearly unstable, and the free molecule. r²SCAN-D4, r²SCAN+rVV10 and, in all but the dearest crystals, PBE0-D4 are single points on those structures. The compound is taken to stay this crystal and to evaporate whole: melting, other crystal forms, the loss of a ligand and decomposition weren't calculated, so a value doesn't show that it can be sublimed. Each molecule is in a cube that keeps it over 9 Å from its images, with a dipole correction. The crystal's k-mesh is 3×1×1 for its energies, in a primitive cell of 6.0×15.3×16.0 Å, and repeats over at least 10.5 Å for its relaxation. PBE0's exact exchange is cut off at 7 Å in both phases. No larger or smaller molecule was tried in the vapour. Every method shares rev-vdW-DF2's harmonic vibrations. The crystal has no thermal expansion or disorder, which overstates the entropy of sublimation and the pressure. The gas is ideal, with one conformer and any mirror image. Above its melting point the real pressure is the liquid's, which is lower. The vibrations come from finite differences, of 0.007 Å in the gas and 0.007 Å in the crystal, in a cell of 328 atoms at one k-point, with Phonopy and no dipole–dipole correction. Imaginary modes count as real, and none as under 8 cm⁻¹. By our own approximation, each group that can turn has a weak further spring, so that its entropy tends to a free rotor's and doesn't grow without limit.", "known_errors": ["In a check against measurements, rev-vdW-DF2 met our marks for enthalpies and temperatures, but missed our mark for changes between like compounds. They're mostly halides, carbonyls, cyclopentadienyls and β-diketonates, with no amide or alkoxide. Some vibrations, single points and gases' shapes were redone after its first scores.", "On 69 measured crystals the enthalpy's mean error was 13% in rev-vdW-DF2, 13% in r²SCAN-D4, 19% in r²SCAN+rVV10 and 11% in PBE0-D4, with biases of +8%, +3%, +17% and +3%. Part of that is the measurements', as two of one compound differ by 13% on average, in the 39 that have several. In rev-vdW-DF2 the change between 92 like pairs was off by 14 kJ/mol (81% of its mean size), with the right sign in 40 of the 53 changes of 10 kJ/mol or more.", "On 29, the kelvins at which a measured pressure is reached were off by 8%, 12%, 8% and 12%, in that order of methods, and the pressures by a mean 1.0, 1.6, 1.0 and 1.7 powers of ten. For the 16 metal-organics, hypothetical packings included, log10 of the calculated pressure over the measured one averaged +1.2, +1.9, +0.1 and +2.4, and 9 M(acac)3's entropies of sublimation were 12 to 20% too high, which r²SCAN+rVV10's high enthalpies offset.", "Hypothetical packings were off by 24% in 25 enthalpies and 15% in 6 temperatures, in rev-vdW-DF2. The worst temperature, ZrBr4's, was off by -44%.", "A second DFT program, our DFT code, repeated 44 early crystals' static energies on the same structures. It differed by a mean 1.5% in r²SCAN+rVV10, but was always lower in rev-vdW-DF2: by 4 to 7% for compounds with carbon, and by up to 18% for halides.", "In small crystals, 680 eV (six tested) or finer grids (five) moved the static energies by 0.6% at most. Another 3 Å on the least vacuum and the mesh's least repeat (eleven) moved them by up to 0.3%, or 2% in SbI3. A larger cell for the vibrations moved six crystals' entropies by up to 1.6%, and their lowest optical modes by up to 7%, but in 39 whose first cell had forces of over 0.04 eV/Å it moved the entropy by up to 6%, and in 17 of those a low mode by 10 to 58%. ", "For a random 30 early molecules of over 35 atoms, a longer search of the gas's shapes, from another seed, gained at most 0.6 kJ/mol (0.3% of the static energy). "], "spin": {"net_unpaired_electrons": "0", "about": "No other spin of the crystal's own molecule was calculated."}, "sublimation": [{"change": "Sn(tBu)2(OAc)2, crystal → Sn(tBu)2(OAc)2, gas", "static_energy_kJ_per_mol": {"rev-vdW-DF2": 114.1, "r²SCAN-D4": 101.7, "r²SCAN+rVV10": 116.5, "PBE0-D4": 98.0, "range": "18.5 kJ/mol, 17% of their mean size"}, "enthalpy_at_298_K_kJ_per_mol": {"rev-vdW-DF2": 107.3, "r²SCAN-D4": 94.9, "r²SCAN+rVV10": 109.7, "PBE0-D4": 91.2, "range": "18.5 kJ/mol, 18% of their mean size"}, "entropy_at_298_K_and_1_bar_J_per_mol_K": 235, "zero_point_change_kJ_per_mol": -4.8}], "vapour_pressure_over_the_crystal": {"°C": [25, 50, 100, 150], "log10_Pa": {"r²SCAN-D4": [0.6, 1.9, 3.9, 5.5], "r²SCAN+rVV10": [-2.0, -0.5, 1.9, 3.7], "PBE0-D4": [1.3, 2.5, 4.5, 5.9]}, "K_at_which_it_is_133_Pa_(1_Torr)": {"rev-vdW-DF2": 371, "r²SCAN-D4": 328, "r²SCAN+rVV10": 380, "PBE0-D4": 315, "range": "65 K, 19% of their mean size"}}, "parts_of_the_first_static_energy_kJ_per_mol": {"parting_the_rigid_molecules_in_rev-vdW-DF2": 125.5, "their_relaxing_in_the_gas_in_rev-vdW-DF2": -11.4, "the_D4_term_of_r²SCAN-D4": 63.6, "the_D4_term_of_PBE0-D4": 102.1}, "in_rev-vdW-DF2": {"mean_bonds_Å": {"measured": {"Sn–O": 2.1, "Sn–C": 2.175}, "relaxed_crystal": {"Sn–O": 2.163, "Sn–C": 2.214}, "gas": {"Sn–O": 2.161, "Sn–C": 2.22}}, "crystal": {"density_g_per_cm3": 1.585, "short_contacts_between_molecules_Å": {"O···H": 2.43, "C···H": 2.89, "H···H": 2.33}, "lowest_optical_modes_at_Γ_cm-1": "21 27 29 34 36 40 41 45 46 48 49 50", "space_group": "P2_1/c", "hall_symbol": "-P 2ybc", "cell_Å_and_degrees": [6.012, 15.342, 16.524, 90.0, 105.177, 90.0], "fractional_sites": "Sn 0.4006 0.2045 0.7148; O 0.2910 0.3194 0.5929; O 0.4823 0.0893 0.8421; O 0.6414 0.2764 0.6634; O 0.7194 0.1358 0.7679; C 0.5064 0.3252 0.6063; C 0.6806 0.0915 0.8304; C 0.6192 0.3888 0.5605; C 0.8848 0.0473 0.8882; C 0.5898 0.3116 0.8716; C 0.1828 0.2602 0.8559; C 0.2611 0.3834 0.7675; C 0.3822 0.0817 0.5707; C 0.9977 0.1499 0.5664; C 0.1496 0.0303 0.6687; C 0.3529 0.2979 0.8110; C 0.2148 0.1080 0.6219; H 0.5236 0.3928 0.4940; H 0.8001 0.3712 0.5668; H 0.6128 0.4540 0.5884; H 0.9566 0.0917 0.9413; H 0.0207 0.0350 0.8563; H 0.8327 0.9865 0.9132; H 0.7177 0.3359 0.8401; H 0.6576 0.2518 0.9063; H 0.5734 0.3612 0.9184; H 0.1574 0.3084 0.9026; H 0.2469 0.1996 0.8895; H 0.0136 0.2469 0.8124; H 0.0897 0.3755 0.7235; H 0.2451 0.4308 0.8162; H 0.3778 0.4119 0.7333; H 0.2972 0.0334 0.5226; H 0.5404 0.0514 0.6098; H 0.4322 0.1377 0.5376; H 0.9064 0.1003 0.5210; H 0.0370 0.2058 0.5308; H 0.8790 0.1721 0.6029; H 0.0304 0.0496 0.7061; H 0.0606 0.9815 0.6219; H 0.2998 0.9983 0.7106"}, "gas": {"Sn(tBu)2(OAc)2": {"search": "The learned potential OrbMol-v2 relaxed 40 shaken starts, with any groups turned, and no other isomer tried. DFT relaxed the shape that it has in the crystal's start, and the potential's lowest. They ended within 0.3 kJ/mol.", "ligand_atoms_at_bonding_distance": "Sn has 2 C and 2 O", "dipole_D": 0.3, "symmetry_within_0.3_Å": {"symmetry_number": 2, "is_chiral": true}, "structure_Å": "Sn 0.004 -0.008 -0.051; O 1.852 -1.773 0.095; O -1.796 1.677 -0.738; O 1.005 -0.585 1.775; O -1.276 1.048 1.333; C 1.836 -1.480 1.318; C -1.995 1.751 0.501; C 2.750 -2.137 2.316; C -3.048 2.645 1.096; C 1.207 2.794 -0.189; C 1.056 1.608 -2.408; C 2.852 0.991 -0.757; C -2.706 -1.239 -0.911; C -1.228 -2.759 0.425; C -0.672 -2.263 -1.983; C 1.412 1.470 -0.926; C -1.271 -1.710 -0.687; H 3.293 -1.369 2.884; H 3.453 -2.808 1.812; H 2.145 -2.705 3.039; H -3.700 2.061 1.761; H -3.639 3.124 0.308; H -2.561 3.413 1.716; H 1.399 2.702 0.892; H 0.196 3.197 -0.336; H 1.923 3.537 -0.591; H 1.708 2.376 -2.868; H 0.012 1.924 -2.552; H 1.221 0.669 -2.960; H 3.042 0.035 -1.265; H 3.527 1.752 -1.192; H 3.128 0.876 0.303; H -3.317 -2.111 -1.215; H -2.782 -0.477 -1.698; H -3.155 -0.829 0.008; H -1.598 -2.362 1.384; H -0.217 -3.162 0.576; H -1.884 -3.604 0.140; H -0.717 -1.527 -2.803; H 0.373 -2.580 -1.849; H -1.256 -3.147 -2.304"}}}, "run_times": ["r²SCAN single point on a molecule, to choose its spin, in VASP (41 atoms): 58 s on 16 vCPUs (AMD EPYC).", "rev-vdW-DF2 relaxation of a crystal and its cell in VASP (164 atoms): 1,323 s on 16 vCPUs (AMD EPYC).", "rev-vdW-DF2 force constants of a crystal by finite differences in VASP, 18 runs (328 atoms): 1,964 to 5,017 s each on 32 vCPUs (AMD EPYC, Intel Xeon).", "phonons and free energies from the force constants, in Phonopy (164 atoms): 5 s on 4 vCPUs (AMD EPYC).", "single points on a crystal, up to r²SCAN+rVV10, in VASP (164 atoms): 816 s on 16 vCPUs (AMD EPYC).", "single points on a crystal, up to PBE0, in VASP (164 atoms): 5,169 s on 16 vCPUs (AMD EPYC).", "rev-vdW-DF2 single point on a molecule in its crystal's shape, in VASP (41 atoms): 123 s on 16 vCPUs (AMD EPYC).", "a search of a molecule's shapes, with the learned potential OrbMol-v2 (41 atoms): 136 s on 8 vCPUs (Intel Xeon).", "rev-vdW-DF2 relaxation of a molecule in VASP, 2 runs (41 atoms): 980 to 1,431 s each on 16 vCPUs (AMD EPYC).", "rev-vdW-DF2 force constants of a molecule by finite differences in VASP, 3 runs (41 atoms): 1,960 to 2,138 s each on 16 vCPUs (AMD EPYC).", "single points on a molecule, up to r²SCAN+rVV10, in VASP (41 atoms): 368 s on 16 vCPUs (AMD EPYC).", "single points on a molecule, up to PBE0, in VASP (41 atoms): 506 s on 16 vCPUs (AMD EPYC)."]}